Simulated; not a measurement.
{"formula": "KLiPuBr6", "space_group": "P-31c", "property": "effective masses", "method": {"name": "r²SCAN+rVV10 without spin–orbit coupling or phonons, as the bare bands' conductivity masses, averaged over each edge's carriers at 300 K", "program": "The DFT code and BoltzTraP2 26.3.1"}, "notes": ["A carrier's mass is the harmonic mean over directions.", "The distance to the next band is the least at one k-point, among the states within 0.1 eV of the edge.", "The masses are averaged over magnetic domains.", "A density-of-states mass is that of one band with both spins which would hold as many carriers.", "The moments are held in their order, which a real crystal may have lost at 300 K. Another order, even of nearly the same energy, can halve or double a heavy mass.", "Values are capped at 50 mₑ. A heavier mass is only rough, and the interpolation's noise can make it far too light.", "In reality an actinide's 5f bands are much changed by spin–orbit coupling and by correlation, which are left out, so the figures for any edge that is made of them are only a rough guide.", "The remaining notes are on the crystal's structure and ground state.", "A partly filled 5f shell has several states in r²SCAN, and a calculation can end in one that is up to 0.1 eV per atom above the lowest, with another gap and another ranking of the magnetic orders.", "r²SCAN puts the filled 5f levels of plutonium too high and the empty ones too low, so the real gap may be much wider than r²SCAN's, as it was by 1.5 to 2 eV in our tests of three dioxides.", "r²SCAN+rVV10 can choose the wrong magnetic order, or give one to a crystal that really has none."], "caution": "Some of these results are doubtful; see the notes after them.", "values": {"electron_mass_mₑ": 26, "electron_masses_by_direction_mₑ": {"in the ab plane": 18, "along c": "over 50"}, "electron_density_of_states_mass_mₑ": 13, "effective_density_of_conduction_states_at_300_K_per_cm3": 1.2e+21, "conduction_bottom_at": "M", "distance_to_the_next_conduction_band_of_its_spin_eV": 0.0, "distance_to_the_conduction_bottom_of_the_other_spin_eV": 1.14, "hole_mass_mₑ": 3.8, "hole_masses_by_direction_mₑ": {"in the ab plane": 2.8, "along c": 15}, "hole_density_of_states_mass_mₑ": 2.6, "effective_density_of_valence_states_at_300_K_per_cm3": 1e+20, "valence_top_at": "Γ", "distance_to_the_next_valence_band_of_its_spin_eV": 0.0, "distance_to_the_valence_top_of_the_other_spin_eV": 0.44}, "structure": {"cell": {"a": 7.09, "c": 13.798}, "sites": [["K", "2b", 0, 0, 0], ["Li", "2c", "1/3", "2/3", 0.25], ["Pu", "2d", "2/3", "1/3", 0.25], ["Br", "12i", -0.003, 0.366, 0.6361]], "relaxed_in": "r²SCAN+rVV10", "starting_structure": "a calculated one from the Alexandria database"}, "ground_state": {"method": "r²SCAN+rVV10", "program": "dft", "energy_above_hull_meV_per_atom": 25, "magnetic_order": "ferromagnetic", "kind_of_order_is_decided_in_this_method": false}, "notes_on_the_results": {"notes": ["Electrons, whose edge lies at M: 17.7 mₑ in the ab plane and 520 along c, with a harmonic mean of 26.1. Their density-of-states mass, that of one band with both spins which would hold as many carriers as all their valleys do, is 13.4 mₑ. At the edge's own wavevector, the next band of its spin lies 0.01 eV higher. Among the states within 0.1 eV of the edge, that vertical distance falls to zero. The other spin's edge lies about 1.14 eV higher.", "The gap of these bands, 0.94 eV, is well under HSE06's, 2.23, so their edges may be other states than the real ones, or have other shapes.", "The remaining notes are on the crystal's structure and ground state.", "The ground state's moments on plutonium are the spins alone, without the orbital moments that spin–orbit coupling brings. The real moments on plutonium, and their order, may be quite different, or they may vanish.", "The magnetic order is undecided, since the lowest states are too close to rank with confidence.", "A distortion to a lower symmetry strains the crystal by up to 1.1% and shifts atoms by up to 0.05 Å, which is averaged out in the structure that is given."], "on_the_method": {"known_error": "We have no test on magnets or on bands as narrow as its electrons' and holes', whose masses depend strongly on the functional, and whose real carriers often hop as small polarons."}}, "run_times": {"this_property": ["r²SCAN+rVV10 single point with band energies, 6 runs (18 atoms, 75 k-points, spin-polarised): from 79 s (bands at 34 k-points) to 5.0 min (bands at 320 k-points) on 16 vCPUs, summing to 16 min.", "BoltzTraP2, band interpolation and Boltzmann transport (18 atoms, 16 bands, 151 irreducible k-points): 6 s on 4 vCPUs (Intel Xeon).", "Together these used 4.4 vCPU-hours."]}}